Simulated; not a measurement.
{"formula": "TiNi12Sn3", "space_group": "P4/mmm", "property": "plasma frequency and Fermi velocity", "method": {"name": "r²SCAN", "program": "The DFT code and BoltzTraP2 26.3.1", "known_error": "In our tests on 28 metals, its plasma frequencies missed the measured ones by 13% in the median and were mostly too high, most of all in the magnets Fe and FeSn, at 1.7 and 2.6 times the measured."}, "notes": ["BoltzTraP2 interpolated the bands from 693 irreducible k-points. The sums over the Fermi surface are at 300 K, without spin–orbit coupling. The plasma frequency is Drude's, unscreened. All electrons are taken to have one mean free path λ, which isn't calculated. Correlations that make electrons heavier are left out."], "structure": {"cell": {"a": 3.667, "c": 14.571}, "sites": [["Ti", "1a", 0, 0, 0], ["Ni", "1c", 0.5, 0.5, 0], ["Ni", "1d", 0.5, 0.5, 0.5], ["Ni", "2h", 0.5, 0.5, 0.2463], ["Ni", "4i", 0, 0.5, 0.1175], ["Ni", "4i", 0, 0.5, 0.3726], ["Sn", "1b", 0, 0, 0.5], ["Sn", "2g", 0, 0, 0.2455]], "relaxed_in": "r²SCAN", "starting_structure": "a calculated one from the Alexandria database"}, "values": {"plasma_frequency_eV": 1.99, "rms_fermi_velocity_1e5_m_per_s": 1.98, "resistivity_times_mean_free_path_1e-16_ohm_m2": 29.2, "lowest_plasma_frequency_eV": 1.74, "highest_plasma_frequency_eV": 2.11, "resistivity_times_mean_free_path_along_best_axis_1e-16_ohm_m2": 26.8, "resistivity_times_mean_free_path_along_worst_axis_1e-16_ohm_m2": 35.6}, "ground_state": {"method": "r²SCAN", "program": "dft", "energy_above_hull_meV_per_atom": 4, "magnetic_order": "none"}, "notes_on_the_results": {"notes": ["The plasma frequency is 2.11 eV in the ab plane and 1.74 along c, with a root mean square of 1.99. On their own k-mesh, these sums have 0.48 states per eV and atom at the Fermi level.", "The resistivity times λ is 26.8 × 10⁻¹⁶ Ω m² in the ab plane and 35.6 along c, with a harmonic mean of 29.2."]}, "run_times": {"this_property": ["r²SCAN single point with band energies, 8 runs (16 atoms, 256 k-points): from 8 s (bands at 56 k-points) to 42 s (bands at 320 k-points) on 16 vCPUs, summing to 3.1 min.", "BoltzTraP2, band interpolation and Boltzmann transport, 4 runs (16 atoms): from 3 s (15 bands, 56 irreducible k-points) to 7 s (15 bands, 693 irreducible k-points) on 4 vCPUs (Intel Xeon), summing to 22 s.", "Together these used 51 vCPU-minutes."]}}